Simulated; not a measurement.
{"formula": "C14H14Cl2N4Pb", "space_group": "P2/c", "property": "relaxed structure and formation energy", "method": {"name": "r²SCAN+rVV10", "program": "dft", "known_error": "On molecular and organic crystals with hydrogen in our tests, none with a Hubbard U, it put 14 formation energies 0.1 eV per atom below their measured enthalpies, and made volumes 5% too small, on average. Its competing phases and elements may have used any of our builds. Put on one zero, their energies agreed within 0.13 meV per atom in nine of ten, but about one magnetic run in fifty ended in another state."}, "notes": ["The values with spin–orbit coupling rest on a further run, with no atom moved. All the others leave it out.", "The hull is built from a list of measured and predicted phases of these elements, in the same method. Most of those were relaxed by a learned potential and then loosely by DFT, which in a few left the potential's cell as it was.", "Without spin–orbit coupling, which lowers free atoms of Tl, Pb, Bi and Po, the cohesive energy is too high.", "The formation energy leaves out zero-point energy, which matters with so much hydrogen.", "An organic compound can lie far above the hull and still keep, since its bonds change only over high barriers.", "The groups are judged by their atoms' distances, and leave out bonds to metals.", "A label such as C1 counts that element's sites, in the structure's order.", "The formation energy is relative to fcc Pb, graphite, N₂ molecules, H₂ molecules and Cl₂ molecules.", "Our list of phases has no other structure of this formula, so none was compared.", "Without spin–orbit coupling, the gap in r²SCAN+rVV10 of a halide of Tl or Pb is typically about 10% too narrow."], "structure": {"cell": {"a": 12.891, "b": 4.008, "c": 15.9, "beta": 97.18}, "sites": [["Pb", "2e", 0, 0.0159, 0.25], ["C", "4g", 0.1484, 0.0441, 0.0837], ["C", "4g", 0.22, 0.0201, 0.5276], ["C", "4g", 0.2522, 0.2118, 0.6928], ["C", "4g", 0.312, 0.191, 0.5559], ["C", "4g", 0.3281, 0.2849, 0.6415], ["C", "4g", 0.3666, 0.1568, 0.4072], ["C", "4g", 0.3875, 0.276, 0.4968], ["N", "4g", 0.1634, 0.0511, 0.6648], ["N", "4g", 0.4658, 0.4592, 0.5281], ["H", "4g", 0.0762, 0.1764, 0.0628], ["H", "4g", 0.2017, 0.0612, 0.9627], ["H", "4g", 0.2607, 0.2877, 0.7589], ["H", "4g", 0.293, 0.2636, 0.3771], ["H", "4g", 0.3566, 0.1138, 0.9058], ["H", "4g", 0.3982, 0.4185, 0.6662], ["H", "4g", 0.4304, 0.2248, 0.372], ["Cl", "4g", 0.0955, 0.4734, 0.8635]], "relaxed_in": "r²SCAN+rVV10", "before_relaxation": {"source": "a measured one from the Crystallography Open Database", "space_group": "P2/c", "cell": {"a": 12.805, "b": 4.099, "c": 16.246, "beta": 96.73}, "sites": [["Pb", "2e", 0, 0.0308, 0.25], ["C", "4g", 0.1457, 0.0414, 0.0824], ["C", "4g", 0.2166, 0.0294, 0.5267], ["C", "4g", 0.2508, 0.1975, 0.6887], ["C", "4g", 0.309, 0.1926, 0.554], ["C", "4g", 0.3255, 0.2757, 0.6376], ["C", "4g", 0.3667, 0.173, 0.4074], ["C", "4g", 0.3863, 0.283, 0.4958], ["N", "4g", 0.161, 0.0415, 0.6621], ["N", "4g", 0.4646, 0.4573, 0.5282], ["H", "4g", 0.0844, 0.1526, 0.0631], ["H", "4g", 0.2023, 0.032, 0.9714], ["H", "4g", 0.2632, 0.2554, 0.7443], ["H", "4g", 0.3012, 0.2613, 0.3823], ["H", "4g", 0.3638, 0.0609, 0.9054], ["H", "4g", 0.3867, 0.3836, 0.6588], ["H", "4g", 0.4227, 0.2483, 0.3777], ["Cl", "4g", 0.0955, 0.4497, 0.8571]]}}, "values": {"formation_energy_eV_per_atom": -0.102, "energy_above_hull_meV_per_atom": 223, "cohesive_energy_eV_per_atom": 4.83, "band_gap_eV": 2.05, "gap_is_direct": false, "least_direct_gap_eV": 2.1, "density_g_per_cm3": 2.1, "volume_Å3_per_atom": 11.64, "magnetic_order": "none", "formation_energy_with_spin_orbit_eV_per_atom": -0.093, "band_gap_with_spin_orbit_eV": 2.03, "least_direct_gap_with_spin_orbit_eV": 2.08, "covalent_groups_of_non_metals_per_formula_unit": {"C14H14N4": 1}, "dimensions_of_bonding": 2, "is_polar": false, "nearest_neighbours_Å": {"C–H": 1.08, "C–N": 1.3, "C–C": 1.38, "H–Cl": 2.56, "Pb–N": 2.66}, "neighbours": {"Pb": "2 N at 2.66 Å and 4 Cl (2 at 2.84 and 2 at 2.90 Å) [PbN₂Cl₄ octahedron, angles 85 to 95°]", "C1 and C3": "1 H at 1.09 Å, 1 N at 1.34 Å and 1 C at 1.38 to 1.39 Å (N–C–C 123°)", "C2 and C5": "1 H at 1.08 Å and 2 C at 1.38 to 1.40 Å (C–C–C 119°)", "C4": "3 C (1 at 1.39, 1 at 1.40 and 1 at 1.47 Å)", "C6": "3 H (2 at 1.09 and 1 at 1.10 Å) and 1 C at 1.49 Å", "C7": "1 N at 1.30 Å and 2 C at 1.47 and 1.49 Å", "N1": "2 C at 1.34 Å (118° apart) and 1 Pb at 2.66 Å", "N2": "1 C at 1.30 Å and 1 N at 1.37 Å (C–N–N 115°)", "H1, H2, H3, H4, H5, H6 and H7": "1 C at 1.08 to 1.10 Å", "Cl": "1 H at 2.56 Å (bonded to another atom) and 2 Pb at 2.84 and 2.90 Å (Pb–Cl–Pb 89°)"}, "lowest_mixture_of_other_formulas": [{"formula": "C", "share_of_atoms": 0.4}, {"formula": "NH4Cl", "space_group": "P-43m", "share_of_atoms": 0.343, "formation_energy_eV_per_atom": -0.706, "structure_is_from": "the Materials Project"}, {"formula": "NH3", "space_group": "P2_13", "share_of_atoms": 0.229, "formation_energy_eV_per_atom": -0.365, "structure_is_from": "the Materials Project"}, {"formula": "Pb", "share_of_atoms": 0.029}], "energy_above_that_mixture_meV_per_atom": 223}, "measured": ["Measured at an unlisted temperature: a = 12.805 Å, b = 4.099 Å, c = 16.246 Å and β = 96.73° (Hashemi and Morsali, CrystEngComm, 2013; COD 7211229). The relaxed volume is 3.8% smaller. In the measured cell, the relaxed fractional coordinates put every atom but H within 0.15 Å of its measured place, and every H within 0.28 Å. A measured place of H is often rough, above all where it was found with X-rays, which hardly see H and put it too near the atom that it is bonded to."], "notes_on_the_results": {"notes": ["DFT reaches this structure both by itself and after a learned potential has taken the relaxation's first steps. No distortion of lower symmetry was looked for, except any that an order of spins or orbitals brings, so the crystal may be unstable against one.", "Through its 2 N and 4 Cl, Pb shares edges with 2 Pb. That count leaves out C.", "The strongest bonds, judged by their lengths, form layers, and the shortest contact between those is H–Cl at 2.56 Å. Between atoms other than H it is C–Cl at 3.50 Å.", "No moments survive from a start with parallel spins.", "The band gap is indirect, from a point near k = (0, 0.2, 0) to Γ. The least direct gap lies at a point near k = (0, 0.14, 0). Here k is in the reciprocal axes of the conventional cell."]}, "run_times": {"relaxation_and_ground_state": ["The learned potential PET-MAD, first guess at the structure, which DFT may not use (70 atoms): 40 s on 4 vCPUs (AMD EPYC).", "r²SCAN+rVV10 single point, 3 runs (70 atoms): from 10 s (8 k-points) to 21 s (12 k-points, spin-polarised) on 16 vCPUs (AMD EPYC), summing to 49 s.", "r²SCAN+rVV10 relaxation, 4 runs (70 atoms): from 25 s (8 k-points, 5 steps) to 1.9 min (12 k-points, 15 steps) on 16 vCPUs (AMD EPYC), summing to 3.6 min.", "r²SCAN+rVV10 single point with band energies, 3 runs (70 atoms, 12 k-points): from 15 s (bands at 9 k-points) to 34 s (bands at 53 k-points) on 16 vCPUs (AMD EPYC), summing to 66 s.", "r²SCAN+rVV10+SOC single point with band energies (70 atoms, 8 k-points, bands at 14 k-points): 36 s on 16 vCPUs (AMD EPYC).", "Together these used 1.7 vCPU-hours."]}}